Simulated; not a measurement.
{"formula": "CaGa4O7", "space_group": "C2/c", "property": "Bader charges", "method": {"name": "r²SCAN, with Bader's analysis of the density", "program": "our DFT code", "known_error": "In our tests on over 100 crystals, our DFT code's and VASP's mean charges of an element differed by 0.01 e in the median, and by about 0.3 e at most, in perchlorates, where our DFT code's match a calculation with all the electrons."}, "notes": ["A Bader charge is not an oxidation state: in a salt it's usually smaller, and in an alloy it also counts how the atoms share the space.", "Our own script averages the atoms' charges, and gives any maximum of the density on a bond between two like atoms of a non-metal or metalloid to those atoms.", "The remaining notes are on the crystal's structure and ground state.", "The gap in r²SCAN is typically 20 to 30% too narrow, by our tests."], "values": {"mean_charges_e": {"Ca": 1.64, "Ga": 1.95, "O": -1.35}, "mean_basin_volumes_Å3": {"Ca": 12.7, "Ga": 8.8, "O": 16.3}}, "structure": {"cell": {"a": 13.112, "b": 9.119, "c": 5.617, "beta": 104.76}, "sites": [["Ca", "4e", 0, 0.2067, 0.25], ["Ga", "8f", 0.121, 0.4365, 0.7447], ["Ga", "8f", 0.16, 0.0853, 0.8135], ["O", "4e", 0, 0.4641, 0.25], ["O", "8f", 0.1136, 0.2499, 0.6355], ["O", "8f", 0.1141, 0.0659, 0.0936], ["O", "8f", 0.1929, 0.4384, 0.08]], "relaxed_in": "r²SCAN", "starting_structure": "a measured one from the Crystallography Open Database"}, "ground_state": {"method": "r²SCAN", "program": "our DFT code", "energy_above_hull_meV_per_atom": 0, "magnetic_order": "none"}, "run_times": {"this_property": ["Our DFT code, r²SCAN single point with Bader charges (24 atoms, 135 k-points): 14 s on 16 vCPUs (Intel Xeon)."]}}